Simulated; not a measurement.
{"formula": "Al4TiO8", "space_group": "C2/m", "property": "point defect", "of": {"defect": "Ti on Al's site", "site": ["Al", "4i", 0.238, 0, 0.6323]}, "method": {"name": "r²SCAN supercell at one k-point, searched from several starting structures in PBEsol, relaxed in VASP, given its energies by single points in our DFT code, corrected for its size, and set against HSE06's band edges", "program": "VASP 6.6.1 for the supercells' structures, with our DFT code for their energies, our DFT code for the band edges and the permittivity, and pydefect 0.10.1 for the correction", "known_error": "This sort of defect wasn't checked systematically, but donors' levels deeper than 0.1 eV were 0.4 eV from measured ones on average, and anion vacancies' 0.6 eV; formation energies were 0.5 eV off for Schottky and Frenkel pairs, nearly all in halides, and a like calculation of neutral oxygen vacancies was 0.8 eV off. All those tests but the oxygen vacancies' had VASP's energies for the supercells, and not our DFT code's. The cells weren't relaxed again in our DFT code, which would usually change the energies only slightly. A capture's relaxation and emission peak are more sensitive to that."}, "notes": ["Charges from +1 to −1 were calculated, in a supercell of 104 atoms whose images lie 11.0 Å apart. There, at one mean-value k-point, away from Γ, VASP relaxed eleven defect structures with PBEsol, and then, with r²SCAN, the best at each charge that the defect held. A relaxation stops, often at its first step in the second functional, once it is predicted to gain under 4 meV more in the first or 8 meV in the second, and that gain is counted. One that runs out of steps may have up to 50 meV left. The size correction (after Kumagai and Oba) uses a static permittivity of 8 to 43 by axis. Of two sites it is on the one that is lowest at a charge of +1, by 0.57 eV in PBEsol. Its other charges were started only there, and on another site its levels may differ.", "Only the nearest neighbours are listed, so longer bonds may be left out. In such a compound of Ti, HSE06's gap may be too wide as well as too narrow, and the levels' depths err with it. The edges' error also passes into the formation energies of charged states, and of those with a shallow or localised carrier.", "The remaining notes are on the crystal's structure and ground state.", "The gap in r²SCAN is typically 20 to 30% too narrow, by our tests."], "caution": "Some of these results are doubtful; see the notes after them.", "structure": {"cell": {"a": 11.724, "b": 2.935, "c": 9.248, "beta": 123.82}, "sites": [["Al", "4i", 0.238, 0, 0.6323], ["Al", "4i", 0.4631, 0, 0.2892], ["Ti", "2a", 0, 0, 0], ["O", "4i", 0.1047, 0, 0.6846], ["O", "4i", 0.1702, 0, 0.2259], ["O", "4i", 0.3564, 0, 0.5435], ["O", "4i", 0.439, 0, 0.0834]], "relaxed_in": "r²SCAN", "starting_structure": "a calculated one, made by putting other elements into a structure from the Materials Project or the Crystallography Open Database and relaxing it with the learned potential PET-OMat"}, "values": {"host_band_gap_eV": 4.17, "stable_charges": [1, 0], "further_charges_may_be_stable": true, "transition_levels": [{"charges": "+1/0", "above_valence_band_eV": 3.28, "below_conduction_band_eV": 0.9, "kind": "electron localised at the defect"}], "formation_energy_with_fermi_level_at_valence_band_top_eV": {"+1": -3.67, "0": -0.39}, "formation_energy_with_fermi_level_in_mid_gap_eV": -1.58, "growth_for_these_energies": {"favours_the_defect": "most", "chemical_potentials_from_elements_at_0_K_eV": {"Ti": -1.98, "Al": -2.27}, "in_equilibrium_with": ["the phases into which the crystal would decompose, in its place", "solid Al₂O₃ from the Materials Project", "solid TiO₂ from the Materials Project", "solid Ti₅O₉"]}, "opposite_growth": {"chemical_potentials_from_elements_at_0_K_eV": {"Ti": -7.78, "Al": -6.62}, "in_equilibrium_with": ["the phases into which the crystal would decompose, in its place", "O₂ gas at 1000 K and 1 bar", "solid Al₂O₃ from the Materials Project", "solid TiO₂ from the Materials Project"], "adds_to_formation_energy_eV": 1.45}, "unpaired_electrons": {"+1": 0, "0": 1}, "capture_of_a_carrier": {"charge_before": 0, "captures": "hole", "zero_phonon_line_eV": 3.28, "relaxation_energy_eV": 0.87, "mean_phonon_energy_meV": 89, "huang_rhys_factor": 9.7, "classical_barrier_to_nonradiative_capture_eV": 1.67, "emission_peak_if_radiative_eV": 2.41, "emission_width_at_300_K_eV": 0.68}}, "ground_state": {"method": "r²SCAN", "program": "our DFT code", "energy_above_hull_meV_per_atom": 21, "magnetic_order": "none"}, "notes_on_the_results": {"notes": ["Its formation energy is below zero at every Fermi level, so either the crystal takes up this defect in bulk, or a competing phase that would limit it isn't listed.", "Aligned by the mean electrostatic potential, HSE06's valence-band top lies 0.84 eV below r²SCAN's, and its conduction-band bottom 0.45 eV above r²SCAN's, whose gap is 2.88 eV with the supercell's settings. Unless it is said below, a deep level stays put while those edges move, so its depth changes by that edge's shift.", "The formation energies and levels are from single points in our DFT code with r²SCAN, at the same k-point, on the structures that VASP relaxed: the perfect cell's and the defect's at charges of +1 and 0, and also as the trapped electron distorts it. The elements' energies are our DFT code's too, as the chemical potentials are. The structures, the spins, the orbitals that decide which states count and the relaxation that follows a capture are VASP's. So are r²SCAN's own gap and band edges above, and the energy by which the perfect crystal traps a carrier, which therefore compares only roughly with the energies here.", "At the level (+1/0) the electron is localised on a single Ti (one with 6 O neighbours). Its energy is taken from the orbital that it fills, in the distorted cell with that orbital empty, since r²SCAN would spread it out, and moves with the conduction-band bottom from r²SCAN to HSE06. It isn't known whether the defect can turn negative, since no starting structure put a second electron into the first one's distortion.", "At a charge of +1, it has 6 O at 1.82 to 2.14 Å, where Al had 6 O at 1.86 to 2.00 Å. At a charge of 0 the defect has the localised electron. 61% of its orbital is on one Ti, with 26% in all on two more Ti nearby. The first Ti's 6 bonds to O, of 1.85 to 2.05 Å, lengthen by between 0.01 and 0.07 Å.", "These energies put the crystal 21 meV per atom above its competing phases of other formulas, which is within the functional's error, so it is taken as level with them, which narrows the chemical potentials' range or fixes them.", "At a charge of 0 the defect can capture a hole from the valence-band top, which frees 3.28 eV. The atoms then move, by 0.9 amu^½ Å in mass-weighted distance, and give 0.87 eV to phonons, so the emission peaks at 2.41 eV. Of that relaxation, 0.41 eV is the correction for the cell's size, mostly for the ions' polarisation beyond it. The motion and its forces are only those within the cell. By the forces that set off that motion, the phonons' mean energy is 89 meV, and so the Huang–Rhys factor is 9.7. That makes the band 0.65 eV wide at half its height in the cold, and 0.68 eV at 300 K. The two states' parabolas cross 1.7 eV up, which is the classical barrier to capture without light. Any error in HSE06's gap passes into these energies. Stiff modes rule the phonons' mean energy, so the Huang–Rhys factor is a lower bound. This isn't the light of a transition within Ti's own d or f shells, which wasn't calculated. The hole is taken from its band's edge, though by this method it first traps itself in this crystal, by 1.10 eV, which would lower the zero-phonon line by as much. In our tests in GaN, this method's emission peaks were 0.15 to 0.9 eV too low.", "Where Ti has a partly filled d or f shell, its levels are less sure, since r²SCAN misplaces such a shell. At a charge of −1 the extra electrons spread widely from each of the search's usual starting structures that settled in PBEsol, whose conduction band lies too low. So four distorted starting structures were relaxed again at a k-point where that band lies 0.31 eV higher. None gave a settled structure with those electrons localised in the gap. A DX centre isn't ruled out.", "By this method an electron also traps itself in the perfect crystal, by 0.65 eV, so no more than the rest of its depth binds it to the defect.", "O₂ is taken as no richer than at 1000 K and 1 bar, and all else is at 0 K. With the Fermi level less than 3.67 eV above the valence-band top its energy is below zero, so it would form until it had pushed the Fermi level back."]}, "run_times": {"this_property": ["Our DFT code, r²SCAN single point, 5 runs: from 6 s (13 atoms, 80 k-points) to 75 s (104 atoms, 1 k-point, spin-polarised) on 4 vCPUs (Intel Xeon), summing to 2.8 min.", "Our DFT code, HSE06 single point with band energies (13 atoms, 108 k-points, bands at 3 k-points): 63 s on 16 vCPUs (AMD EPYC).", "Our DFT code, r²SCAN single point with band energies, 2 runs (13 atoms, 144 k-points): 9 s (bands at 4 k-points) and 13 s (bands at 18 k-points) on 4 vCPUs.", "Our DFT code, r²SCAN DFPT Γ-point phonons, permittivity and Born charges with their ground state (13 atoms, 108 k-points, further k-points of its own for the field's response): 40 s on 4 vCPUs (Intel Xeon 6975P-C).", "pydefect, finite-size charge corrections, 15 runs: 2 to 5 s each on 4 vCPUs, summing to 48 s.", "Its runs, timed or not, include those on the perfect crystal, and any on an element, but not those behind its hull of competing phases."]}}